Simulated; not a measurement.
{"formula": "CoIr7", "space_group": "Fm-3m", "property": "Mössbauer parameters", "of": {"nucleus": "193Ir"}, "method": {"name": "r²SCAN", "program": "dft", "known_error": "These runs use the DFT code's usual PAW data, as the ground state did."}, "notes": ["The hyperfine field rests on the calculated magnetic order, leaves out its orbital and dipolar parts, which can be as large, and isn't given as a value. It has hardly been tested at this nucleus, and may be several times off.", "Spin–orbit coupling is left out, which can move the gradients at and beside Ir. In our tests it moved some heavy elements' by next to nothing, and Bi's in Bi₂Se₃ by over half.", "The gradients are those of the magnetic state, whose order, uneven filling of the orbitals or slight distortion can give a site a gradient or an asymmetry that the structure's symmetry forbids.", "The line was fitted to shifts from −2.26 to +0.26 mm/s, so one outside that range may be further off.", "The remaining notes are on the crystal's structure and ground state.", "r²SCAN puts the magnetic metals Cr, Fe and Co too low in energy beside many of their compounds, so one that has been made can seem unstable, most of all where that element is among its competing phases.", "r²SCAN can give a metal moments that are too large, or that the real one lacks, and can choose the wrong order."], "caution": "Some of these results are doubtful; see the notes after them.", "structure": {"cell": {"a": 7.643}, "sites": [["Co", "4a", 0, 0, 0], ["Ir", "4b", 0.5, 0.5, 0.5], ["Ir", "24d", 0, 0.25, 0.25]], "relaxed_in": "r²SCAN", "starting_structure": "a calculated one from the Alexandria database"}, "values": {"sites": {"Ir1": {"isomer_shift_mm_per_s": 0.3, "quadrupole_splitting_mm_per_s": 0, "contact_hyperfine_field_T": null}, "Ir2": {"isomer_shift_mm_per_s": 0.21, "quadrupole_splitting_mm_per_s": 1.03, "Vzz_1e21_V_per_m2": 6.69, "asymmetry": 0.01, "Vzz_axis": "along ⟨110⟩ (towards a neighbouring Ir)", "contact_hyperfine_field_T": null}}, "mean_isomer_shift_mm_per_s": 0.22}, "ground_state": {"method": "r²SCAN", "program": "dft", "energy_above_hull_meV_per_atom": 1, "magnetic_order": "ferromagnetic", "kind_of_order_is_decided_in_this_method": false}, "notes_on_the_results": {"notes": ["The parameters are for atoms at rest. Velocities are for the γ ray of 73 keV. The splitting has the sign of eQVzz, for the ground level's tabulated quadrupole moment Q of +751 mb (Stone, IAEA, INDC(NDS)-0833, 2021). A site's number counts its element's sites in the structure's order.", "At Ir1 the calculation gives a contact hyperfine field of −2.4 T, counted as positive along the crystal's net spin moment.", "At Ir2, a coarser mesh of k-points changes the quadrupole splitting by 0.06 mm/s.", "At Ir2 the calculation gives a contact hyperfine field of −18.6 T, counted as positive along the crystal's net spin moment.", "By Löwdin's projections in the DFT code, Ir1's d orbitals hold 7.84 electrons; Ir2's d orbitals hold 7.89 electrons, and dxy + dx²−y² − (dxz + dyz)/2 − dz² is +0.12, with z along the axis of Vzz. These counts move charge from anions to cations, so they compare only between sites with like neighbours, and to about 0.03 electron. A positive imbalance makes Vzz more positive, but uneven p orbitals, which aren't counted, often outweigh it.", "The isomer shift is against Ir metal, from the density at the nucleus by a straight line that is fitted to the measured shifts of 7 sites. So few sites make the known error itself unsure, and five of them are complex ions, which we calculated in salts of our own choice.", "The remaining notes are on the crystal's structure and ground state.", "The magnetic order is undecided, since the lowest states are too close to rank with confidence."]}, "run_times": {"this_property": ["r²SCAN single point with electric field gradients (8 atoms, 15×15×15 k-mesh, spin-polarised): 82 s on 4 vCPUs (Intel Xeon).", "r²SCAN single point with electric field gradients on a coarser k-mesh as a check (8 atoms, 12×12×12 k-mesh, spin-polarised): 2.3 min on 4 vCPUs (Intel Xeon).", "r²SCAN single point (8 atoms, 9×9×9 k-mesh, spin-polarised): 27 s on 4 vCPUs (AMD EPYC).", "Together these used 16 vCPU-minutes."]}}